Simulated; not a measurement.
{"formula": "CaY2F8", "space_group": "Cm", "property": "relaxed structure and formation energy", "method": {"name": "r²SCAN", "program": "dft", "known_error": "On oxides and halides in our tests, it missed measured formation enthalpies by 0.07 eV per atom and volumes by 1% on average. Its competing phases and elements may have used any of our builds. Put on one zero, their energies agreed within 0.13 meV per atom in nine of ten, but about one magnetic run in fifty ended in another state."}, "notes": ["A learned potential took the relaxation's first steps, and DFT finished it. No distortion of lower symmetry was looked for, except any that an order of spins or orbitals brings, so the crystal may be unstable against one.", "The hull is built from a list of measured and predicted phases of these elements, in the same method. Most of those were relaxed by a learned potential and then loosely by DFT, which in a few left the potential's cell as it was.", "In our tests the cohesive energies of 22 transition metals missed by 0.4 eV per atom on average, and a compound carries its elements' errors in proportion.", "A label such as F1 counts that element's sites, in the structure's order.", "The formation energy is relative to fcc Ca, hcp Y (ferromagnetic in r²SCAN, unlike the real metal; the moments lower that metal by about 40 meV per Y atom) and F₂ molecules.", "The gap of a halide in r²SCAN is typically 25 to 35% too narrow, by our tests."], "values": {"formation_energy_eV_per_atom": -4.37, "energy_above_hull_meV_per_atom": 51, "cohesive_energy_eV_per_atom": 5.95, "band_gap_eV": 7.85, "gap_is_direct": false, "least_direct_gap_eV": 7.92, "density_g_per_cm3": 4.35, "volume_Å3_per_atom": 12.84, "magnetic_order": "none", "dimensions_of_bonding": 3, "is_polar": true, "nearest_neighbours_Å": {"Y–F": 2.25, "Ca–F": 2.35}, "neighbours": {"Ca": "8 F at 2.35 to 2.56 Å", "Y": "8 F at 2.25 to 2.31 Å [YF₈ square antiprism]", "F1, F2, F4 and F5": "2 Y at 2.25 to 2.28 Å and 1 Ca at 2.35 to 2.56 Å", "F3": "2 Y at 2.27 and 2.31 Å and 1 Ca at 2.43 Å"}, "shortest_distances_of_other_pairs_Å": {"Ca–Y": 3.57, "Y–Y": 3.63}, "lowest_mixture_of_other_formulas": [{"formula": "YF3", "space_group": "Pnma", "share_of_atoms": 0.727, "formation_energy_eV_per_atom": -4.486, "structure_is_from": "the Materials Project"}, {"formula": "CaF2", "space_group": "Fm-3m", "share_of_atoms": 0.273, "formation_energy_eV_per_atom": -4.245, "structure_is_from": "the Materials Project"}], "energy_above_that_mixture_meV_per_atom": 51}, "structure": {"cell": {"a": 6.845, "b": 10.056, "c": 4.247, "beta": 104.97}, "sites": [["Ca", "2a", 0, 0, 0], ["Y", "4b", 0.0122, 0.3195, 0.3708], ["F", "2a", 0.3835, 0, 0.0709], ["F", "2a", 0.648, 0, 0.6708], ["F", "4b", 0.0028, 0.2348, 0.8625], ["F", "4b", 0.2014, 0.1335, 0.4299], ["F", "4b", 0.3135, 0.3654, 0.2704]], "relaxed_in": "r²SCAN", "before_relaxation": {"source": "a calculated one from the Alexandria database", "space_group": "Cm", "cell": {"a": 6.951, "b": 10.188, "c": 4.31, "beta": 104.56}, "sites": [["Ca", "2a", 0, 0, 0], ["Y", "4b", 0.0145, 0.3195, 0.3625], ["F", "2a", 0.3896, 0, 0.0675], ["F", "2a", 0.6505, 0, 0.6596], ["F", "4b", 0.0049, 0.2356, 0.8534], ["F", "4b", 0.2031, 0.1343, 0.4174], ["F", "4b", 0.3159, 0.3644, 0.2622]]}}, "notes_on_the_results": {"notes": ["Through its 8 F, Ca shares faces with 2 Y, edges with 2 Y, and corners with 6 Y. Through its 8 F, Y shares a face with 1 Ca, edges with 1 Ca and 3 Y, and corners with 3 Ca and 2 Y.", "Another structure of this formula, one built by analogy with a form of BaY₂F₈, in space group C2/m, lies 14 meV per atom above the crystal.", "No moments survive from a start with parallel spins.", "The band gap is indirect, from the zone-boundary point k = (0, 1, 0.5) to Γ. The least direct gap lies at Γ. Here k is in the reciprocal axes of the conventional cell."]}, "run_times": {"relaxation_and_ground_state": ["The learned potential PET-MAD, first guess at the structure, which DFT may not use (11 atoms): 11 s on 4 vCPUs (AMD EPYC).", "r²SCAN single point, 2 runs (11 atoms): 13 s (80 k-points, spin-polarised) and 17 s (288 k-points) on 4 vCPUs (AMD EPYC).", "r²SCAN relaxation (11 atoms, 80 k-points, 6 steps): 17 s on 4 vCPUs (AMD EPYC).", "r²SCAN single point with band energies (11 atoms, 80 k-points, bands at 129 k-points): 8 s on 16 vCPUs (AMD EPYC).", "r²SCAN single point with band energies (11 atoms, 80 k-points, bands at 19 k-points): 10 s on 4 vCPUs (AMD EPYC).", "Together these used 6.7 vCPU-minutes."]}}